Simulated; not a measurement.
{"material": "amorphous Si₂₉Bi₂₀Ti₂₀Te₃₁ oxide", "family": "optical oxide films and glasses", "design": {"base": "Bi", "second": "Te", "second_percent": 31, "third": "Si", "third_percent": 29, "fourth": "Ti", "fourth_percent": 20}, "nominal_atomic_percent": {"Bi": 6.9, "O": 65.52, "Si": 10.0, "Te": 10.69, "Ti": 6.9}, "method": "One cell of this glass, which learned potentials quenched from the melt and DFT then relaxed. One cell's values scatter about the glass's. Springs kept the hot anions from pairing. So fast a quench leaves more disorder than a real glass has, and the composition may really crystallise or unmix. VASP then calculated the cells in r²SCAN+rVV10 at one k-point, without spin. A cell counts as relaxed if no force is over 0.15 eV/Å. A learned potential proposes how the ions follow a strain or a field, and directions in which it slides are pinned. That can leave one cell's modulus a fifth too high. The moduli are Voigt's averages, an upper bound. Neighbours are counted within 1.32 times the cation's usual distance to its three nearest anions, and their means are over the cations. The mean bond length averages each kind of bond's median. The formation energy is from the elements' crystals and molecules, whose runs had their own cutoff and k-meshes, with no correction. The electrons' responses are plain r²SCAN's. The spectrum is of independent electrons on a finer mesh, with the empty bands raised by HSE06's shift. Tauc's line is fitted where α is 30,000 to 200,000 per cm, and no gap is given where it ends well below the cells' lowest transitions. The index is at 633 nm, from ε∞ in a finite field, with that spectrum's dispersion.", "check_against_measurements": {"summary": "Against measurements on dense films and bulk glasses of oxides and oxynitrides, this method's mean error, and its root-mean-square error in a change, were: density 1% low and 5% (45 cases); Young's modulus 18% low and 21% (29 cases); index 1% high and 3% (34 cases); dielectric constant κ 3% low and 37% (76 cases); Tauc gap 13% low and 23% (31 cases, and 1 with no value). Over amorphous materials of all sorts, they were 1% high and 2% for 50 bond lengths, and 1% high and 13% for 53 coordination numbers. No formation energy or thermal conductivity was compared.", "properties": {"density": {"bar": "met", "least_change_taken_as_resolved": "12%"}, "Young's modulus": {"bar": "missed, with an error in a change of 21% (23% among films), against a bar of 11% and 64% for predicting no change", "least_change_taken_as_resolved": "26%"}, "refractive index": {"bar": "missed, with an error in a change of 4.1% among films, against a bar of 3.5% and 19% for predicting no change", "least_change_taken_as_resolved": "7%"}, "dielectric constant κ": {"bar": "missed, with an error in a change of 37% (45% among films), against a bar of 15% and 90% for predicting no change", "least_change_taken_as_resolved": "57%"}, "Tauc gap": {"bar": "missed, with an error in a change of 23%, against a bar of 9% and 39% for predicting no change", "least_change_taken_as_resolved": "26%"}, "mean bond length": {"bar": "missed, with an error in a change of 2.7% among films, against a bar of 2% and 22% for predicting no change", "least_change_taken_as_resolved": "4%"}, "mean coordination number": {"bar": "missed, with an error in a change of 13% (15% among films), against a bar of 10% and 69% for predicting no change", "least_change_taken_as_resolved": "17%"}}}, "atoms_in_the_cell": {"Bi": 8, "O": 66, "Si": 10, "Te": 10, "Ti": 7}, "density_g_per_cm3": 5.262, "youngs_modulus_gpa": 52.976, "mean_coordination": 4.629, "mean_bond_length_angstrom": 1.98, "formation_energy_ev_per_atom": -2.16, "bulk_modulus_gpa": 42.04, "shear_modulus_gpa": 20.534, "failures": [], "structure_from_the_learned_potential": {"cubic_cell_side_angstrom": 11.458, "positions_angstrom": {"Bi": [[5.922, 10.65, 0.269], [10.062, 8.218, 5.122], [0.328, 1.97, 0.48], [9.27, 9.663, 9.106], [2.375, 2.074, 4.441], [4.155, 6.956, 1.538], [7.567, 7.191, 10.91], [5.803, 2.776, 6.731]], "O": [[5.033, 2.604, 0.102], [2.319, 9.385, 9.397], [4.978, 8.66, 4.015], [6.24, 0.079, 7.186], [1.144, 2.675, 7.025], [6.053, 8.627, 1.312], [7.561, 9.099, 7.244], [10.239, 6.746, 3.537], [8.244, 1.19, 5.931], [10.272, 3.598, 5.95], [3.598, 1.423, 2.638], [6.563, 4.574, 1.557], [5.496, 3.477, 9.169], [4.422, 4.2, 6.021], [8.643, 7.618, 9.067], [1.22, 0.393, 3.555], [1.262, 2.914, 2.726], [7.493, 4.41, 6.35], [8.949, 6.782, 6.353], [2.353, 7.996, 1.546], [3.7, 11.024, 0.5], [11.19, 8.992, 8.773], [5.947, 2.07, 4.654], [6.012, 7.18, 6.22], [8.745, 9.305, 11.212], [10.645, 3.723, 8.542], [9.497, 10.621, 6.529], [5.519, 9.496, 9.697], [10.467, 1.268, 2.211], [10.234, 1.297, 7.78], [1.014, 7.578, 10.691], [1.136, 10.02, 0.312], [0.561, 5.268, 6.865], [6.552, 1.841, 2.145], [7.79, 2.483, 0.076], [2.809, 6.378, 5.963], [0.281, 4.125, 0.703], [0.517, 7.679, 5.751], [2.947, 5.006, 1.335], [4.242, 9.823, 7.211], [3.777, 1.807, 7.086], [3.763, 5.54, 8.673], [9.074, 6.373, 1.071], [10.704, 1.059, 5.014], [11.164, 8.055, 1.43], [8.868, 8.641, 2.348], [3.631, 11.313, 4.764], [4.728, 6.083, 4.18], [7.069, 7.473, 3.778], [6.305, 0.637, 9.786], [8.203, 2.511, 8.871], [3.668, 0.25, 9.205], [10.354, 10.454, 3.37], [2.649, 4.48, 4.102], [1.829, 11.43, 6.971], [4.504, 6.997, 10.861], [7.229, 10.26, 4.58], [1.325, 0.706, 9.883], [8.376, 3.249, 3.834], [5.365, 10.794, 2.582], [10.243, 1.941, 10.47], [2.647, 3.016, 9.378], [7.752, 10.82, 1.95], [7.923, 4.992, 10.646], [6.275, 6.743, 8.843], [1.64, 7.284, 8.113]], "Si": [[1.106, 8.32, 9.237], [3.648, 5.248, 5.118], [11.446, 3.792, 7.126], [11.068, 0.465, 3.516], [9.858, 7.33, 2.092], [9.792, 0.758, 6.319], [1.083, 8.434, 0.63], [9.823, 2.376, 8.976], [5.694, 7.329, 4.649], [1.359, 6.639, 6.649]], "Te": [[5.191, 3.118, 1.896], [1.296, 4.75, 2.262], [2.815, 10.133, 6.04], [7.533, 1.489, 3.834], [9.486, 10.285, 1.473], [4.464, 7.339, 8.99], [3.484, 10.961, 2.613], [8.854, 4.663, 5.151], [8.356, 4.171, 0.814], [3.933, 4.159, 10.054]], "Ti": [[6.781, 2.34, 10.037], [2.363, 10.895, 10.467], [7.502, 7.313, 7.384], [5.154, 10.893, 8.568], [7.541, 10.704, 6.248], [2.395, 1.541, 8.07], [6.62, 9.2, 3.023]]}}, "structure_relaxed_by_dft": {"cubic_cell_side_angstrom": 11.339, "positions_angstrom": {"Bi": [[5.946, 10.616, 0.259], [9.916, 8.181, 5.012], [0.373, 2.002, 0.496], [9.109, 9.549, 8.989], [2.345, 2.074, 4.514], [4.165, 6.876, 1.576], [7.403, 7.048, 10.8], [5.803, 2.746, 6.722]], "O": [[4.926, 2.668, 0.141], [2.327, 9.295, 9.296], [4.931, 8.492, 3.902], [6.222, 0.051, 7.116], [1.117, 2.658, 6.832], [6.016, 8.536, 1.256], [7.59, 8.91, 7.133], [10.174, 6.641, 3.478], [8.178, 1.148, 5.887], [10.123, 3.616, 5.792], [3.562, 1.434, 2.596], [6.507, 4.494, 1.633], [5.341, 3.501, 9.08], [4.398, 4.204, 6.104], [8.558, 7.457, 8.98], [1.262, 0.347, 3.504], [1.167, 2.911, 2.801], [7.395, 4.421, 6.289], [8.93, 6.609, 6.269], [2.316, 7.864, 1.646], [3.698, 10.949, 0.486], [11.062, 8.916, 8.788], [5.832, 2.04, 4.635], [5.952, 7.105, 6.172], [8.531, 9.231, 11.102], [10.539, 3.783, 8.372], [9.491, 10.484, 6.473], [5.536, 9.446, 9.578], [10.361, 1.199, 2.154], [10.136, 1.324, 7.728], [1.111, 7.438, 10.597], [1.162, 9.889, 0.337], [0.584, 5.256, 6.627], [6.396, 1.783, 2.136], [7.695, 2.35, 0.134], [2.837, 6.423, 5.85], [0.312, 4.167, 0.742], [0.533, 7.73, 5.629], [2.945, 4.929, 1.422], [4.176, 9.748, 7.125], [3.745, 1.762, 6.983], [3.623, 5.512, 8.57], [8.94, 6.242, 1.033], [10.63, 1.051, 4.949], [11.013, 7.951, 1.346], [8.762, 8.525, 2.302], [3.638, 11.175, 4.72], [4.761, 5.922, 4.124], [7.066, 7.359, 3.748], [6.164, 0.75, 9.655], [8.098, 2.577, 8.778], [3.576, 0.288, 9.097], [10.296, 10.279, 3.33], [2.634, 4.393, 4.157], [1.765, 11.307, 6.849], [4.468, 6.937, 10.735], [7.188, 10.101, 4.534], [1.239, 0.699, 9.798], [8.222, 3.183, 3.773], [5.343, 10.669, 2.564], [10.143, 2.096, 10.391], [2.526, 3.0, 9.252], [7.716, 10.717, 1.949], [7.712, 4.801, 10.572], [6.189, 6.587, 8.742], [1.593, 7.232, 7.99]], "Si": [[1.109, 8.227, 9.163], [3.655, 5.195, 5.124], [11.319, 3.805, 6.941], [10.993, 0.427, 3.464], [9.74, 7.202, 2.04], [9.736, 0.755, 6.267], [1.112, 8.302, 0.652], [9.724, 2.456, 8.876], [5.678, 7.205, 4.592], [1.357, 6.649, 6.499]], "Te": [[5.057, 3.092, 1.958], [1.274, 4.737, 2.331], [2.761, 10.006, 5.942], [7.394, 1.44, 3.79], [9.413, 10.15, 1.414], [4.407, 7.249, 8.866], [3.461, 10.857, 2.575], [8.704, 4.672, 5.022], [8.253, 4.045, 0.862], [3.782, 4.15, 9.962]], "Ti": [[6.686, 2.428, 9.967], [2.326, 10.8, 10.379], [7.473, 7.104, 7.31], [5.087, 10.812, 8.467], [7.512, 10.545, 6.196], [2.358, 1.511, 7.976], [6.601, 9.085, 2.958]]}}, "run_times": ["melt and quench on the learned potential PET-MAD-S 1.6 (with VASP's single points, to correct its pressure), 6 runs (99 to 104 atoms): 5,463 to 7,927 s each on 4 vCPUs (AMD EPYC, Intel Xeon).", "r²SCAN+rVV10 relaxation in VASP, 6 runs (99 to 104 atoms): 508 to 3,538 s each on 16 vCPUs (AMD EPYC, Intel Xeon).", "r²SCAN response to a field in VASP, 4 runs (99 to 104 atoms): 1,055 to 3,889 s each on 16 vCPUs (AMD EPYC).", "r²SCAN response to a field in VASP (again, by damped steps, as the Born charges had missed their sum rule), 3 runs (99 to 104 atoms): 1,015 to 3,307 s each on 16 vCPUs (AMD EPYC, Intel Xeon).", "r²SCAN+rVV10 force constants in VASP, 4 runs (99 to 104 atoms): 407 to 1,203 s each on 16 vCPUs (AMD EPYC, Intel Xeon).", "r²SCAN+rVV10 elastic constants in VASP, 6 runs (99 to 104 atoms): 642 to 1,941 s each on 16 vCPUs (AMD EPYC, Intel Xeon).", "HSE06 levels in VASP, 4 runs (99 to 104 atoms): 157 to 268 s each on 16 vCPUs (AMD EPYC).", "r²SCAN optical spectrum in VASP, 4 runs (99 to 104 atoms): 810 to 1,302 s each on 16 vCPUs (AMD EPYC, Intel Xeon)."]}